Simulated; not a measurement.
{"formula": "K2NaCaBr5", "space_group": "Cmc2_1", "property": "orbital make-up of the electronic states", "method": {"name": "r²SCAN+rVV10, with Löwdin's projections of the states", "program": "our DFT code", "known_error": "In our tests on 61 crystals, our DFT code and VASP agreed within 0.05 eV on a centre and 1 point on a share nine times in ten, but another choice of orbitals often changes a share by 10 to 60% of itself, and typically moves a centre by 0.1 eV, or by 0.3 for an early metal's d and 0.7 for a metal's p."}, "notes": ["Our DFT code projects the states on free atoms' orbitals, made orthogonal by Löwdin's method, and our own script averages over energy, so counts and shares are approximate.", "A shell's centre is the mean energy of the middle 80% of its filled states, over all its element's atoms, and its marks are the means around their 10% and 90% points. Its count includes its share of the bonds, so a formally empty shell has one too.", "Energies are from the valence-band top, and states are counted down to −17 eV. A shell may have gaps between its marks, so its centre is a mean and needn't be a level. Weight in a distant band can pull a mark far out, and the centre too.", "The shares of the highest filled and the lowest empty state are means over any states that are degenerate with them. Those within 0.3 eV can differ, since a flatter band nearby can outweigh that state.", "The empty d shell of Ca is projected on for the shares, and not for the counts.", "The d shell of Ca is wide enough to take in part of the neighbours' states, so its weight in the filled states can be too high.", "These states are calculated without spin–orbit coupling, which would split Br 4p.", "The remaining notes are on the crystal's structure and ground state.", "The gap of a halide in r²SCAN+rVV10 is typically 25 to 35% too narrow, by our tests."], "caution": "Some of these results are doubtful; see the notes after them.", "structure": {"cell": {"a": 4.36, "b": 18.463, "c": 14.3}, "sites": [["K", "4a", 0, 0.0927, 0], ["K", "4a", 0, 0.1331, 0.369], ["Na", "4a", 0, 0.4643, 0.2146], ["Ca", "4a", 0, 0.2197, 0.646], ["Br", "4a", 0, 0.0692, 0.6042], ["Br", "4a", 0, 0.2685, 1.0071], ["Br", "4a", 0, 0.3026, 0.2787], ["Br", "4a", 0, 0.3732, 0.674], ["Br", "4a", 0, 0.4956, 0.8974]], "relaxed_in": "r²SCAN+rVV10", "starting_structure": "a calculated one from the Alexandria database"}, "values": {"filled_shells": {"K 3p": {"electrons_per_atom": 6.0, "centre_eV": -11.78, "lower_mark_eV": -11.9, "upper_mark_eV": -11.6}, "Br 4p": {"electrons_per_atom": 5.8, "centre_eV": -1.02, "lower_mark_eV": -1.9, "upper_mark_eV": -0.2}}, "shares_within_0.3_eV_of_the_valence_band_top_percent": {"Br 4p": 98, "the rest": 2}, "shares_within_0.3_eV_of_the_conduction_band_bottom_percent": {"Ca 3d": 19, "Br 4p": 2, "the rest": 79}, "shares_of_the_highest_filled_state_percent": {"Br 4p": 99, "the rest": 1}, "shares_of_the_lowest_empty_state_percent": {"Ca 3d": 6, "the rest": 94}}, "ground_state": {"method": "r²SCAN+rVV10", "program": "our DFT code", "energy_above_hull_meV_per_atom": 33, "magnetic_order": "none"}, "notes_on_the_results": {"notes": ["The highest energy at which K 3p holds most of the states is −11.51 eV, and the next band begins 9.15 eV above that.", "The rest of the states lies in shells that aren't named, such as most elements' outer s, or in no orbital, as between the atoms. At the conduction-band bottom it is so large that the named shells are a poor description. Most metals' empty p shells aren't projected on, so their neighbours' counts and shares take in part of that weight."]}, "run_times": {"this_property": ["Our DFT code, r²SCAN+rVV10 single point with density of states, 2 runs (18 atoms, 108 k-points, 676-point k-mesh for the density of states): 2.3 to 2.4 min each on 16 vCPUs (Intel Xeon).", "Of these, the runs added for the analysis of the shells (methods run: r²SCAN+rVV10) used 39 vCPU-minutes.", "Of these, the runs added for the analysis of the band edges (methods run: r²SCAN+rVV10) used 36 vCPU-minutes.", "A calculation may also rest on runs that weren't added for it."]}}